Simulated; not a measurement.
{"formula": "Ta2RhCu", "space_group": "P4mm", "property": "orbital make-up of the electronic states", "method": {"name": "r²SCAN, with Löwdin's projections of the states", "program": "our DFT code", "known_error": "In our tests on 61 crystals, our DFT code and VASP agreed within 0.05 eV on a centre and 1 point on a share nine times in ten, but another choice of orbitals often changes a share by 10 to 60% of itself, and typically moves a centre by 0.1 eV, or by 0.3 for an early metal's d and 0.7 for a metal's p."}, "notes": ["Our DFT code projects the states on free atoms' orbitals, made orthogonal by Löwdin's method, and our own script averages over energy, so counts and shares are approximate.", "A shell's centre is the mean energy of the middle 80% of its filled states, over all its element's atoms, and its marks are the means around their 10% and 90% points. Its count includes its share of the bonds, so a formally empty shell has one too.", "Energies are from the Fermi level, and states are counted down to −12 eV, or −17 for Ta 5d. A shell may have gaps between its marks, so its centre is a mean and needn't be a level. Weight in a distant band can pull a mark far out, and the centre too.", "Densities of states are of both spins, and are converged to about 5%, except beside narrow peaks and in dips. Those at the Fermi level are averaged over about 0.1 eV, so beside a steep edge they take in its tail.", "The rest of the states lies in shells that aren't named, such as most elements' outer s, or in no orbital, as between the atoms. Most metals' empty p shells aren't projected on, so their neighbours' counts and shares take in part of that weight.", "These states are calculated without spin–orbit coupling, which would split Ta 5d."], "values": {"filled_shells": {"Ta 5d": {"electrons_per_atom": 3.9, "centre_eV": -2.89, "lower_mark_eV": -5.2, "upper_mark_eV": -0.9}, "Rh 4d": {"electrons_per_atom": 8.3, "centre_eV": -3.22, "lower_mark_eV": -5.2, "upper_mark_eV": -1.3}, "Cu 3d": {"electrons_per_atom": 9.6, "centre_eV": -3.78, "lower_mark_eV": -4.9, "upper_mark_eV": -2.4}}, "states_at_the_fermi_level_per_eV_per_atom": 0.6, "mean_states_per_eV_per_atom_in_ranges_from_the_fermi_level": {"−1.5 to 0 eV": 0.59, "−0.3 to 0 eV": 0.5, "0 to 0.3 eV": 0.95, "0 to 1.5 eV": 0.75}, "shares_at_the_fermi_level_percent": {"Ta 5d": 53, "Rh 4d": 22, "Cu 3d": 4, "the rest": 21}, "states_at_the_fermi_level_per_eV_per_atom_of_its_element": {"Ta 5d": 0.63, "Rh 4d": 0.53, "Cu 3d": 0.091}}, "structure": {"cell": {"a": 3.211, "c": 5.976}, "sites": [["Ta", "1a", 0, 0, 0], ["Ta", "1b", 0.5, 0.5, 0.2991], ["Rh", "1a", 0, 0, 0.5361], ["Cu", "1b", 0.5, 0.5, 0.7723]], "relaxed_in": "r²SCAN", "starting_structure": "a calculated one from the Alexandria database"}, "ground_state": {"method": "r²SCAN", "program": "our DFT code", "energy_above_hull_meV_per_atom": 67, "magnetic_order": "none"}, "notes_on_the_results": {"notes": ["Within 1.5 eV of the Fermi level the density of states, per eV and atom and averaged over about 0.1 eV, is highest (1.08) at +0.20 eV. Within 1.5 eV of the Fermi level it is lowest (0.37) at −0.55 eV."]}, "run_times": {"this_property": ["Our DFT code, r²SCAN single point with density of states (4 atoms, 726 k-points, 4,400-point k-mesh for the density of states): 34 s on 4 vCPUs (AMD EPYC)."]}}